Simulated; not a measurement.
{"formula": "TaNb14Pt", "space_group": "Cmmm", "property": "optical response and colour of a metal", "method": {"name": "r²SCAN", "program": "dft", "known_error": "In our tests on 21 metals, its reflectance near 633 nm missed the measured one by 4 percentage points in the median, but by 19 to 28 in copper, TiN and AuAl₂, and in an earlier test by 38 in VN."}, "notes": ["The spectrum is that of independent particles, without local fields or spin–orbit coupling. The free electrons' damping isn't calculated, but taken as 0.1 eV. The transitions between bands are smeared by 0.1 eV, and their lifetimes, which would smooth peaks and dips, are left out.", "A reflectance is a flat surface's at normal incidence, and the colour is that of its mirror reflection in daylight. They and ε are means over polarisations. The film is free-standing and has that mean ε, and the sunlight is AM1.5G. The sphere is far smaller than the wavelength, and a value for a range is a mean over photon energy.", "The lowest plasmon is taken as the first energy at which ε₁ rises through zero with an ε₂ under 2, or under 5 if that zero is sharp. The strongest peak of energy loss can lie far higher. Over 8 eV ε₁ often grazes zero, so the plasmon can be many eV wide, and another zero could have counted. Its energy hasn't been tested against measurement."], "values": {"unscreened_plasma_energy_of_free_electrons_eV": 5.69, "least_unscreened_plasma_energy_over_polarisations_eV": 4.97, "polarisation_of_plasmon_and_onset": "along a", "lowest_plasmon_eV": 11.17, "interband_onset_eV": null, "reflectance_percent": {"450 nm": 55, "550 nm": 61, "633 nm": 65, "650 nm": 66}, "permittivity_at_633_nm": {"ε1": -9.9, "ε2": 24}, "interband_ε2": {"0.5 eV": 122, "0.75 eV": 58, "1 eV": 49, "1.25 eV": 35, "1.5 eV": 27, "2 eV": 23, "3 eV": 18, "5 eV": 18}, "plasmonic_quality_−ε1/ε2_at_633_nm": 0.41, "colour_CIELAB": {"L*": 83, "a*": 1, "b*": 5, "C*": 5}, "sunlight_absorbed_by_an_opaque_piece_percent": 30, "daylight_through_a_10_nm_film_percent": 20, "width_of_hyperbolic_range_eV": 0.0, "absorption_of_a_small_sphere_in_water_um2_per_um3": {"400 to 700 nm": 13, "700 to 1350 nm": 3.3}, "mean_interband_ε2_from_800_to_2500_nm": 51}, "structure": {"cell": {"a": 6.564, "b": 9.434, "c": 9.165}, "sites": [["Ta", "2a", 0, 0, 0], ["Nb", "2c", 0.5, 0, 0.5], ["Nb", "2d", 0, 0, 0.5], ["Nb", "4e", 0.25, 0.25, 0], ["Nb", "4f", 0.25, 0.25, 0.5], ["Nb", "8n", 0, 0.2499, 0.2467], ["Nb", "8o", 0.2476, 0, 0.2494], ["Pt", "2b", 0.5, 0, 0]], "relaxed_in": "r²SCAN", "starting_structure": "a calculated one from the Alexandria database"}, "ground_state": {"method": "r²SCAN", "program": "dft", "energy_above_hull_meV_per_atom": 14, "magnetic_order": "none"}, "notes_on_the_results": {"notes": ["The free electrons' plasma energy is 5.69 eV (6.7 along a, 5.3 along b and 5.0 along c). The plasmon is given for light polarised along a, where the crystal conducts best. That polarisation's ε₁ first rises through zero at 4.10 eV, but with an ε₂ of 15 that is too damped to count as a plasmon. The lowest zero that is sharp, or has little loss, is the plasmon at 11.17 eV.", "Up to 8 eV, the mean ε₂ of the transitions between bands has a local peak of 20 at 4.7 eV. For light polarised along a, the ε₂ of the transitions between bands is already over 1 at 0.3 eV, the lowest energy that is looked at, so no onset is given. A clear window, in which it stays under 1 just above the plasmon, is looked for only where the plasmon lies under 5 eV.", "At 633 nm, depending on the polarisation, it reflects 66% along a, 64% along b and 66% along c, a contrast of 2 points.", "The absorption of a small sphere of it in water has no strong, clear peak between 0.5 and 5 eV, but rises to 28 μm² per μm³ by 5 eV. The sphere's plasmon needs ε₁ near −3.5 and a small ε₂.", "From 3.86 eV to 4.15 eV, ε₁ is negative for one polarisation and positive for another. But to count as hyperbolic it has to be larger in size than ε₂ in both, and no such range is 0.05 eV wide. Within that stretch it comes nearest at 3.99 eV, where ε is −0.40 + 15i along a, 1.1 + 15i along b and −1.0 + 15i along c."]}, "run_times": {"this_property": ["r²SCAN single point with independent-particle optics (16 atoms, 240 k-points, 120-point k-mesh for the optics, 275 bands, k·p interpolation between the k-points): 1.9 min on 16 vCPUs (Intel Xeon)."]}}